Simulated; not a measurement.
{"formula": "Sc2PtGa3", "space_group": "P3m1", "property": "Bader charges", "method": {"name": "r²SCAN, with Bader's analysis of the density", "program": "our DFT code", "known_error": "In our tests on over 100 crystals, our DFT code's and VASP's mean charges of an element differed by 0.01 e in the median, and by about 0.3 e at most, in perchlorates, where our DFT code's match a calculation with all the electrons."}, "notes": ["Sites are numbered by element in the order of the structure's list, and are given only where an element's atoms differ by 0.05 e or more.", "A Bader charge is not an oxidation state: in a salt it's usually smaller, and in an alloy it also counts how the atoms share the space.", "Our own script averages the atoms' charges, and gives any maximum of the density on a bond between two like atoms of a non-metal or metalloid to those atoms.", "Electrons between the atoms, as in an electride, count as an atom's unless the density has a maximum there.", "The values leave out spin–orbit coupling."], "values": {"mean_charges_e": {"Sc": 1.58, "Pt": -1.87, "Ga": -0.43}, "charges_of_unlike_sites_e": {"Sc1": 1.6, "Sc2": 1.55, "Ga1": -0.47, "Ga2": -0.08, "Ga3": -0.73}, "mean_basin_volumes_Å3": {"Sc": 11.4, "Pt": 26.4, "Ga": 19.5}}, "structure": {"cell": {"a": 4.28, "c": 6.786}, "sites": [["Sc", "1a", 0, 0, 0], ["Sc", "1a", 0, 0, 0.4675], ["Pt", "1b", "1/3", "2/3", 0.185], ["Ga", "1b", "1/3", "2/3", 0.7862], ["Ga", "1c", "2/3", "1/3", 0.2584], ["Ga", "1c", "2/3", "1/3", 0.6779]], "relaxed_in": "r²SCAN", "starting_structure": "a calculated one, made by putting other elements into a structure from the Materials Project or the Crystallography Open Database and relaxing it with the learned potential PET-OMat"}, "ground_state": {"method": "r²SCAN", "program": "our DFT code", "energy_above_hull_meV_per_atom": 61, "magnetic_order": "none"}, "run_times": {"this_property": ["Our DFT code, r²SCAN single point with Bader charges (6 atoms, 972 k-points): 25 s on 4 vCPUs (AMD EPYC)."]}}